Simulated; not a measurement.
{"formula": "Ba5(BO3)3F", "space_group": "Pnma", "property": "relaxed structure and ground state", "method": {"name": "BLYP", "program": "dft", "in_general": "The crystal is relaxed with density functional theory in a plane-wave PAW code, using BLYP, a GGA functional, with spin. DFT starts from a learned potential's guess (PET-MAD or PET-OMat) where that lies near the starting structure, and from the starting structure too where the guess goes far. A few collinear magnetic orders are tried wherever a moment survives, and the relaxation keeps the starting symmetry unless such an order lowers it. All this is at 0 K, for perfectly ordered crystals, without zero-point energy, spin–orbit coupling, a Hubbard U or long-range dispersion forces."}, "structure": {"cell": {"a": 7.826, "b": 15.352, "c": 10.452}, "sites": [["Ba", "4c", 0.2167, 0.25, 0.0188], ["Ba", "8d", 0.0207, 0.6104, 0.2569], ["Ba", "8d", 0.2623, 0.1189, 0.3747], ["B", "4c", 0.2278, 0.25, 0.6139], ["B", "8d", 0.2006, 0.041, 0.0616], ["O", "4c", 0.0761, 0.25, 0.5447], ["O", "4c", 0.2248, 0.25, 0.748], ["O", "4c", 0.3847, 0.25, 0.551], ["O", "8d", 0.1031, 0.0919, 0.1449], ["O", "8d", 0.2306, 0.0376, 0.6053], ["O", "8d", 0.2275, 0.0676, 0.9348], ["F", "4c", 0.3774, 0.25, 0.2367]], "relaxed_in": "BLYP", "starting_structure": "a measured one from the Crystallography Open Database", "before_relaxation": {"space_group": "Pnma", "cell": {"a": 7.608, "b": 14.83, "c": 10.287}, "sites": [["Ba", "4c", 0.2123, 0.25, 0.0207], ["Ba", "8d", 0.0262, 0.6101, 0.2517], ["Ba", "8d", 0.2441, 0.1195, 0.3737], ["B", "4c", 0.2194, 0.25, 0.6147], ["B", "8d", 0.1996, 0.0407, 0.0597], ["O", "4c", 0.0654, 0.25, 0.5461], ["O", "4c", 0.2187, 0.25, 0.7494], ["O", "4c", 0.3794, 0.25, 0.5507], ["O", "8d", 0.0919, 0.0884, 0.1428], ["O", "8d", 0.2193, 0.0373, 0.6052], ["O", "8d", 0.2265, 0.0685, 0.9336], ["F", "4c", 0.3984, 0.25, 0.2351]]}}, "values": {"volume_Å3_per_atom": 17.44, "density_g_per_cm3": 4.67, "formation_energy_eV_per_atom": -3.034, "band_gap_eV": 3.88, "least_direct_gap_eV": 3.88, "magnetic_order": "none"}, "measured": ["Measured at an unlisted temperature: a = 7.608 Å, b = 14.830 Å and c = 10.287 Å (Rashchenko et al., Journal of Applied Crystallography, 2013; COD 2300387). The relaxed volume is 8.2% larger. In the measured cell, the relaxed fractional coordinates put every atom within 0.17 Å of its measured place."], "notes_on_the_results": {"notes": ["Relaxed Ba₅(BO₃)₃F: space group Pnma, 72 atoms in the primitive cell, 17.44 Å³ per atom, 4.67 g/cm³", "Neighbours: Ba1 has 1 F at 2.60 Å and 7 O at 2.70 to 2.94 Å. Ba2 has 9 O at 2.68 to 3.38 Å. Ba3 has 1 F at 2.64 Å and 6 O at 2.71 to 3.06 Å [1 more O at 3.70 Å]. B1 and B2 have 3 O at 1.39 to 1.40 Å. O1, O2 and O3 have 1 B at 1.39 to 1.40 Å and 5 Ba at 2.70 to 3.13 Å. O4 has 1 B at 1.40 Å and 4 Ba (3 at 2.71 to 2.90 and 1 at 3.38 Å). O5 has 1 B at 1.40 Å and 3 Ba (1 at 2.68, 1 at 2.73 and 1 at 2.75 Å). O6 has 1 B at 1.40 Å and 4 Ba at 2.79 to 2.94 Å. F has 3 Ba (1 at 2.60 and 2 at 2.64 Å). The shortest Ba–B distance is 3.15 Å and Ba–Ba 3.92 Å.", "Formation energy: −3.034 eV per atom, from bcc Ba (space group Im-3m), α-rhombohedral B (space group R-3m), O₂ molecules and F₂ molecules.", "Magnetism: no moments survive from a start with parallel spins.", "Band gap (BLYP): 3.88 eV, direct, at Γ."]}, "run_times": {"this_calculation": ["The learned potential PET-MAD, first guess at the structure, which DFT may not use (72 atoms): 19 s on 4 vCPUs (AMD EPYC).", "BLYP single point, 2 runs (72 atoms): 18 s (36 k-points) and 25 s (12 k-points, spin-polarised) on 16 vCPUs (AMD EPYC).", "BLYP relaxation (72 atoms, 12 k-points, 6 steps): 23 s on 16 vCPUs (AMD EPYC).", "BLYP single point with band energies, 2 runs (72 atoms, 12 k-points): 14 s (bands at 4 k-points) and 35 s (bands at 28 k-points) on 16 vCPUs (AMD EPYC).", "Together these used 32 vCPU-minutes."]}}